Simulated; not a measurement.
{"formula": "BaCuGa6", "space_group": "P4/mmm", "property": "Bader charges", "method": {"name": "r²SCAN, with Bader's analysis of the density", "program": "our DFT code", "known_error": "In our tests on over 100 crystals, our DFT code's and VASP's mean charges of an element differed by 0.01 e in the median, and by about 0.3 e at most, in perchlorates, where our DFT code's match a calculation with all the electrons."}, "notes": ["Sites are numbered by element in the order of the structure's list, and are given only where an element's atoms differ by 0.05 e or more.", "A Bader charge is not an oxidation state: in a salt it's usually smaller, and in an alloy it also counts how the atoms share the space.", "Our own script averages the atoms' charges, and gives any maximum of the density on a bond between two like atoms of a non-metal or metalloid to those atoms.", "Electrons between the atoms, as in an electride, count as an atom's unless the density has a maximum there."], "values": {"mean_charges_e": {"Ba": 1.17, "Cu": -0.37, "Ga": -0.13}, "charges_of_unlike_sites_e": {"Ga1": -0.37, "Ga2": -0.01}, "mean_basin_volumes_Å3": {"Ba": 25.2, "Cu": 15.5, "Ga": 19.5}}, "structure": {"cell": {"a": 4.46, "c": 7.933}, "sites": [["Ba", "1a", 0, 0, 0], ["Cu", "1b", 0, 0, 0.5], ["Ga", "2h", 0.5, 0.5, 0.1623], ["Ga", "4i", 0, 0.5, 0.3372]], "relaxed_in": "r²SCAN", "starting_structure": "a calculated one from the Alexandria database"}, "ground_state": {"method": "r²SCAN", "program": "our DFT code", "energy_above_hull_meV_per_atom": 2, "magnetic_order": "none"}, "run_times": {"this_property": ["Our DFT code, r²SCAN single point with Bader charges (8 atoms, 576 k-points): 31 s on 4 vCPUs (AMD EPYC)."]}}